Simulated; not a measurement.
{"property": "core-level binding energies and their shifts (XPS)", "surface": "hydroxylated α-Al₂O₃(0001), with 15.3 bridging OH per nm²", "species": "What this step leaves on the surface.", "step": "First ligand exchange, on hydroxylated α-Al₂O₃(0001), with 15.3 bridging OH per nm²: Ta(NtBu)(NEt₂)₃ binds at O–H and loses NEt₂ as HNEt₂", "equation": "O–H* + Ta(NtBu)(NEt₂)₃ → O–Ta(NtBu)(NEt₂)₂* + HNEt₂", "notation": "A star marks what is bound to the surface. NtBu is tert-butylimido and NEt₂ is diethylamido.", "molecules": ["Ta(NtBu)(NEt₂)₃, (tert-butylimido)tris(diethylamido)tantalum (TBTDET)", "HNEt₂, diethylamine"], "structure_from": "r²SCAN+rVV10 in our DFT code relaxed it, after a search with a learned potential. In that functional the step's energy is -1.86 eV, where a negative one is downhill. That doesn't show that the step occurs, and the product may have lower forms.", "series": ["Core levels after a step on several surfaces: Ta(NtBu)(NEt₂)₃ binds at X–H and loses NEt₂ as HNEt₂, changing the surface", "Core levels after a step on hydroxylated α-Al₂O₃(0001), with 15.3 bridging OH per nm²: M(NtBu)(NEt₂)₃ binds at O–H and loses NEt₂ as HNEt₂, changing the central atom M", "Core levels after a step on hydroxylated α-Al₂O₃(0001), with 15.3 bridging OH per nm²: Ta(NtBu)L₃ binds at O–H and loses L as HL, changing the ligand L", "Core levels after a step on hydroxylated α-Al₂O₃(0001), with 15.3 bridging OH per nm²: Ta(NtBu)(NEt₂)₃ loses one NEt₂ after another, the first as it arrives from the gas, changing the number of ligands already lost"], "slab": "The slab was cut from the bulk crystal, with 4 Al–O₃–Al layers, of which the lowest is held. Each outer Al was replaced by three H. Its back is bare and relaxed. Here its cell has 49 Al, 84 O, 49 H, Ta, 12 C and 3 N in all, on 1.37 nm², which makes 0.73 of the added species per nm².", "definition": "A binding energy is the energy that takes one electron out of that atom's core shell, with the other electrons relaxed and the nuclei held, as in the main line of an X-ray photoelectron spectrum (XPS). It counts from the clean face's vacuum level, with the substrate's own lines held where they are on the clean face, as spectra are aligned in practice. A measured spectrum counts from the sample's Fermi level, and so lies several eV lower, so it's the distances between the lines here, the substrate's included, that compare with one. A shift is this line less the other, so that a positive one is a higher binding energy. Its initial-state part is the change in the depth of the shell's Kohn–Sham level without a hole, and its final-state part is the rest, which is negative where the hole is better screened. Satellites, multiplets and vibrations are left out.", "method": "Plane-wave PAW DFT in VASP 6.6.1, in r²SCAN, HSE06 and PBEsol, all on that one structure, with a cutoff of 450 eV, real-space projectors, Gaussian smearing of 0.05 eV, the Γ point, and the Coulomb kernel cut off across the vacuum. The PAW files are Al_GW, O, H, Ta_pv, C and N_GW. Each energy is the difference of two self-consistent total energies, with and without the hole (ΔSCF). The hole is spherical and has no spin, and the rest of the core is frozen. The runs have no spin. The electron leaves the slab. Our own classical correction turns the thin slab, with a hole in every cell, into a thick solid with one hole. It treats the hole as a charge in a layered dielectric (after Komsa and Pasquarello, Phys. Rev. Lett. 110, 095505, 2013), whose permittivity is the slab's own answer to a field in r²SCAN. With a hole the bands' fillings are held, with few or no empty bands, so VASP's warnings of too few bands and of their order are expected. The energy is minimised until a step gains under 3 meV, or for at most 16 steps (twice, if those still gain over 30), in PBEsol from the ground state's orbitals, and then in each other functional from the last one's. That aims at the state which grows out of the ground state, though where the hole pulls an empty level down, electrons can drift into it. Charges are Bader's, from critic2, and count the hole's own. They're only a rough guide to a shift, since a hole makes its atom's basin swell, and the border between two atoms of one element moves easily. So a species' gain of Bader electrons overstates what the hole draws from the slab, most of all where its atom is bonded to the surface. A bond here is a distance within about 0.4 Å of the sum of two covalent radii.", "scale": "The calculation gives only differences, so each functional is made to match one measured line of each element, which no shift depends on: Ta 4f7/2 at 21.6 eV from the Fermi level in tantalum (as given by the X-Ray Data Booklet), with HSE06 made to match r²SCAN on TaCl5 gas instead; N 1s at 405.52 eV in NH3 gas (as given by Jana and Herbert, 2023); C 1s at 290.84 eV in CH4 gas (as given by Wang and Chong, 2025); O 1s at 539.9 eV in H2O gas (as given by Ozaki et al., 2016); Al 2p3/2 at 72.7 eV from the Fermi level in aluminium (as given by Preobrajenski et al., 2021), with HSE06 made to match r²SCAN on AlCl3 gas instead. ", "known_errors": "Our lab check was on OH, water and small molecules on oxides, half of them on TiO₂. r²SCAN missed 14 measured shifts between two lines of one element in one sample by 0.30 eV on average, or 11% of their mean size (HSE06 by 0.31 eV and PBEsol by 0.29 eV), and by 1.1 at most, and had the right sign in 14 of the 14 of 0.2 eV or more. It missed 4 distances between lines of unlike elements by 0.34 eV on average, or 0.16% (HSE06 by 0.26 eV and PBEsol by 0.53 eV), and by 0.5 at most. That met our own marks. It had no case like this one, with such a species on this sort of substrate, so these values' errors may be larger. A transition metal's own line in a compound is less sure: r²SCAN missed 6 measured shifts of Ti, Cr, Fe and Co between gases by 0.45 eV on average, or 18% (HSE06 by 0.30 eV). The scale of Ta and Al is set in a metallic crystal, and carries over to other materials less well. On such scales r²SCAN's binding energies of gases were off from measurements by -0.1 to +0.1 eV for Sn, -1.2 to -0.3 eV for Ti, -1.1 to -0.3 eV for Cr, +0.3 to +0.4 eV for Fe and +0.2 to +0.9 eV for Co (at most 0.3%), and no other element was tested. A distance between such a line and another element's has that error too, and shifts between like compounds should be surer. On the molecules by which we chose the PAW files, r²SCAN's shifts differed on average from those of all-electron PySCF, whose whole core relaxes, by 0.19 eV for Ta (6%; 3 molecules; 0.07 eV in the final-state part alone), 0.04 eV for N (1%; 8 molecules; 0.02 eV in the final-state part alone), 0.05 eV for C (1%; 10 molecules; 0.03 eV in the final-state part alone), 0.03 eV for O (2%; 8 molecules; 0.05 eV in the final-state part alone) and 0.15 eV for Al (6%; 6 molecules; 0.09 eV in the final-state part alone). In tests on a few insulators and semiconductors, a line moved by 0.03 eV on average and 0.16 at most with the holes twice as far apart, at the same coverage (21 holes, in PBEsol); by 0.03 eV on average and 0.10 at most with a thicker slab (9 holes, in PBEsol); by 0.01 eV on average and 0.08 at most with a finer k-mesh (15 holes, in PBEsol); by 0.03 eV on average and 0.13 at most with a cutoff of 600 eV and exact projectors (9 holes, in r²SCAN). Between our thin slabs of one compound, the distance of the substrate's own lines from each other varies by up to about 0.4 eV (0.7 in SrTiO₃). No shift of a surface species from a free molecule was checked against measurements, and such a one also has the error of the face's vacuum level. The lines are for this coverage, and include the field of the species in the other cells. In three PBEsol tests outside metals, a quarter of the coverage moved a line by 0.14 to 0.37 eV, or 14 to 27% of the species' change to the vacuum level. A line also depends on its structure: bonds 0.02 Å shorter moved one molecule's Hf 4f by 0.22 eV.", "substrate": {"about": "Its own lines are of a hole on one atom near the clean slab's middle, which is only 4 Å under its outermost atoms, moved by their initial-state shifts to the mean of that element's atoms there.", "binding_energy_eV": {"Al 2p3/2": {"r²SCAN": 77.52, "HSE06": 77.42, "PBEsol": 77.28}, "O 1s": {"r²SCAN": 534.24, "HSE06": 534.16, "PBEsol": 534.34}}, "standard_deviation_of_those_atoms'_levels_in_r²SCAN_eV": {"Al": 0.13, "O": 0.04}, "electronic_permittivity_in_the_slab's_middle_in_r²SCAN": 3.1, "change_of_the_vacuum_level_from_the_clean_face's_in_r²SCAN_eV": 0.51}, "lines": [{"line": "Ta 4f7/2", "atom": "Ta1", "which_is": "Ta in C12H29N3Ta, bonded to 3 N, and to 3 O of the surface", "atoms_like_it_with_itself": 1, "bond_lengths_ang": {"N": [1.8, 2.06, 2.07], "surface O": [2.02, 2.4, 2.42]}, "height_over_the_clean_face's_outermost_heavy_atom_ang": 1.7, "binding_energy_eV": {"r²SCAN": 28.3, "HSE06": 28.21, "PBEsol": 27.86}, "shifts": [{"from": "free Ta(NtBu)(NEt2)3's Ta bonded to 4 N", "eV": {"r²SCAN": -0.54, "HSE06": -0.51, "PBEsol": -0.6}, "initial-state_part_in_r²SCAN_eV": 0.16, "final-state_part_in_r²SCAN_eV": -0.7}], "in_r²SCAN": {"bader_charge_without_and_with_the_hole_e": [2.57, 2.36], "species'_gain_of_bader_electrons_with_the_hole": 0.3, "correction_for_the_hole's_images_already_included_eV": 2.56}}, {"line": "N 1s", "atom": "N2", "which_is": "N in C12H29N3Ta, bonded to 2 C and Ta", "atoms_like_it_with_itself": 2, "bond_lengths_ang": {"C": [1.46, 1.47], "Ta": [2.07]}, "height_over_the_clean_face's_outermost_heavy_atom_ang": 2.8, "binding_energy_eV": {"r²SCAN": 401.39, "HSE06": 401.42, "PBEsol": 401.59}, "shifts": [{"from": "free Ta(NtBu)(NEt2)3's N bonded to 2 C and Ta", "eV": {"r²SCAN": -1.42, "HSE06": -1.43, "PBEsol": -1.39}, "initial-state_part_in_r²SCAN_eV": -0.7, "final-state_part_in_r²SCAN_eV": -0.72}], "in_r²SCAN": {"bader_charge_without_and_with_the_hole_e": [-1.25, -1.19], "species'_gain_of_bader_electrons_with_the_hole": 0.17, "correction_for_the_hole's_images_already_included_eV": 2.59}}, {"line": "C 1s", "atom": "C3", "which_is": "C in C12H29N3Ta, bonded to 2 H, N and C", "atoms_like_it_with_itself": 4, "bond_lengths_ang": {"H": [1.09, 1.1], "N": [1.46], "C": [1.52]}, "height_over_the_clean_face's_outermost_heavy_atom_ang": 2.9, "binding_energy_eV": {"r²SCAN": 289.25, "HSE06": 289.27, "PBEsol": 289.26}, "shifts": [{"from": "free Ta(NtBu)(NEt2)3's C bonded to 2 H, N and C (the mean of 6 such atoms, at 290.82 eV in r²SCAN, which lie from 290.63 to 291.03)", "eV": {"r²SCAN": -1.57, "HSE06": -1.59, "PBEsol": -1.58}, "initial-state_part_in_r²SCAN_eV": -0.82, "final-state_part_in_r²SCAN_eV": -0.75}], "in_r²SCAN": {"bader_charge_without_and_with_the_hole_e": [0.39, -0.72], "species'_gain_of_bader_electrons_with_the_hole": 0.11, "range_of_the_like_atoms'_initial-state_shifts_from_this_one_eV": [-0.1, 0.22], "correction_for_the_hole's_images_already_included_eV": 2.6}}, {"line": "N 1s", "atom": "N4", "which_is": "N in C12H29N3Ta, bonded to C and Ta", "atoms_like_it_with_itself": 1, "bond_lengths_ang": {"C": [1.45], "Ta": [1.8]}, "height_over_the_clean_face's_outermost_heavy_atom_ang": 2.7, "binding_energy_eV": {"r²SCAN": 400.32, "HSE06": 400.37, "PBEsol": 400.54}, "shifts": [{"from": "free Ta(NtBu)(NEt2)3's N bonded to C and Ta", "eV": {"r²SCAN": -1.24, "HSE06": -1.24, "PBEsol": -1.25}, "initial-state_part_in_r²SCAN_eV": -0.5, "final-state_part_in_r²SCAN_eV": -0.74}], "in_r²SCAN": {"bader_charge_without_and_with_the_hole_e": [-1.27, -1.15], "species'_gain_of_bader_electrons_with_the_hole": 0.2, "correction_for_the_hole's_images_already_included_eV": 2.55}}, {"line": "C 1s", "atom": "C5", "which_is": "C in C12H29N3Ta, bonded to N and 3 C", "atoms_like_it_with_itself": 1, "bond_lengths_ang": {"N": [1.45], "C": [1.54, 1.54, 1.54]}, "height_over_the_clean_face's_outermost_heavy_atom_ang": 3.5, "binding_energy_eV": {"r²SCAN": 289.75, "HSE06": 289.81, "PBEsol": 289.86}, "shifts": [{"from": "free Ta(NtBu)(NEt2)3's C bonded to N and 3 C", "eV": {"r²SCAN": -1.06, "HSE06": -1.08, "PBEsol": -1.08}, "initial-state_part_in_r²SCAN_eV": -0.37, "final-state_part_in_r²SCAN_eV": -0.69}], "in_r²SCAN": {"bader_charge_without_and_with_the_hole_e": [0.49, -0.64], "species'_gain_of_bader_electrons_with_the_hole": 0.14, "correction_for_the_hole's_images_already_included_eV": 2.64}}, {"line": "C 1s", "atom": "C6", "which_is": "C in C12H29N3Ta, bonded to 3 H and C", "atoms_like_it_with_itself": 7, "bond_lengths_ang": {"H": [1.09, 1.09, 1.09], "C": [1.52]}, "height_over_the_clean_face's_outermost_heavy_atom_ang": 4.4, "binding_energy_eV": {"r²SCAN": 288.72, "HSE06": 288.72, "PBEsol": 288.73}, "shifts": [{"from": "free Ta(NtBu)(NEt2)3's C bonded to 3 H and C (the mean of 6 such atoms, at 290.05 eV in r²SCAN, which lie from 289.90 to 290.23)", "eV": {"HSE06": -1.35}, "initial-state_part_in_r²SCAN_eV": -0.63, "final-state_part_in_r²SCAN_eV": -0.7}], "in_r²SCAN": {"bader_charge_without_and_with_the_hole_e": [0.02, -1.08], "species'_gain_of_bader_electrons_with_the_hole": 0.12, "range_of_the_like_atoms'_initial-state_shifts_from_this_one_eV": [-0.06, 0.33], "correction_for_the_hole's_images_already_included_eV": 2.72}}, {"line": "O 1s", "atom": "O7", "which_is": "surface O bonded to H and 2 Al, and to Ta of the species", "atoms_like_it_with_itself": 2, "bond_lengths_ang": {"H": [0.98], "Al": [1.85, 2.01], "species Ta": [2.4]}, "hydrogen_bonds": ["donated to O, 2.20 Å from the H", "donated to O, 2.04 Å from the H"], "height_over_the_clean_face's_outermost_heavy_atom_ang": 0.1, "binding_energy_eV": {"r²SCAN": 535.76, "HSE06": 535.71, "PBEsol": 535.72}, "shifts": [{"from": "the substrate's own line", "eV": {"r²SCAN": 1.52, "HSE06": 1.55, "PBEsol": 1.38}, "initial-state_part_in_r²SCAN_eV": 1.14, "final-state_part_in_r²SCAN_eV": 0.38}], "in_r²SCAN": {"bader_charge_without_and_with_the_hole_e": [-1.51, -0.94], "range_of_the_like_atoms'_initial-state_shifts_from_this_one_eV": [0.0, 0.23], "correction_for_the_hole's_images_already_included_eV": 2.38}}, {"line": "O 1s", "atom": "O8", "which_is": "surface O bonded to 2 Al, and to Ta of the species", "atoms_like_it_with_itself": 1, "bond_lengths_ang": {"Al": [1.83, 1.91], "species Ta": [2.02]}, "hydrogen_bonds": ["accepted from O, 2.10 Å from the H"], "height_over_the_clean_face's_outermost_heavy_atom_ang": 0.0, "binding_energy_eV": {"r²SCAN": 533.62, "HSE06": 533.57, "PBEsol": 533.76}, "shifts": [{"from": "the substrate's own line", "eV": {"r²SCAN": -0.62, "HSE06": -0.58, "PBEsol": -0.58}, "initial-state_part_in_r²SCAN_eV": -0.25, "final-state_part_in_r²SCAN_eV": -0.37}], "in_r²SCAN": {"bader_charge_without_and_with_the_hole_e": [-1.49, -0.88], "correction_for_the_hole's_images_already_included_eV": 2.41}}], "agreement_of_the_functionals": {"shifts_whose_sign_they_agree_on": 8, "shifts_whose_sign_they_disagree_on": 0, "their_mean_span": "0.05 eV, or 4% of the shifts' mean size"}, "clean_face's_top_atoms'_binding_energies_in_r²SCAN_eV": ["O bonded to H and 2 Al, 0.0 Å deep: 535.89", "O bonded to 4 Al, 2.2 Å deep: 534.48"], "structure": {"about": "In Å, with z along the outward normal. The atoms with lines are numbered, and the rest of the species and the slab's nearest atoms follow.", "cell_ang": [[12.576, 0.0, 0.0], [-6.288, 10.891, 0.0], [0.0, 0.0, 23.0]], "atoms": ["Ta1 0.00 0.00 0.00", "N2 1.65 -0.62 1.09", "C3 -1.45 2.42 1.20", "N4 -1.26 -0.88 0.94", "C5 -2.23 -1.58 1.74", "C6 -1.67 2.31 2.70", "O7 1.53 0.86 -1.65", "O8 -0.97 0.46 -1.71", "C -2.35 -3.04 1.27", "C -3.61 -0.90 1.64", "C -1.84 -1.60 3.23", "H -2.63 -3.09 0.22", "H -3.09 -3.58 1.88", "H -1.39 -3.55 1.39", "H -4.32 -1.38 2.32", "H -4.03 -0.95 0.64", "H -3.53 0.15 1.91", "H -1.70 -0.59 3.61", "H -0.92 -2.15 3.39", "H -2.63 -2.08 3.81", "C 0.94 4.10 1.36", "C 1.00 2.57 1.37", "N -0.15 1.91 0.74", "H 0.17 4.48 2.03", "H 0.76 4.50 0.37", "H 1.90 4.49 1.72", "H 1.14 2.21 2.40", "H 1.89 2.26 0.81", "H -1.57 3.47 0.89", "H -2.22 1.86 0.67", "H -0.98 2.94 3.27", "H -2.68 2.61 2.97", "H -1.52 1.28 3.02", "C 1.55 -0.88 3.58", "C 1.51 -1.56 2.21", "C 2.99 -0.03 1.09", "C 4.16 -1.01 1.25", "H 1.37 -1.61 4.37", "H 0.78 -0.11 3.63", "H 2.51 -0.41 3.77", "H 0.56 -2.08 2.08", "H 2.29 -2.33 2.17", "H 3.11 0.54 0.17", "H 3.09 0.71 1.90", "H 5.10 -0.53 0.97", "H 4.26 -1.35 2.28", "H 4.05 -1.91 0.63", "H 2.23 1.54 -1.59", "H -0.09 2.62 -0.86", "H -3.21 -0.49 -0.92", "Al -2.51 0.89 -2.59", "H 3.69 -0.98 -0.92", "Al 1.96 -0.64 -2.65", "Al 0.12 1.43 -2.95", "H 4.83 1.03 -0.93", "H -1.38 -1.60 -1.72", "H -4.47 -2.39 -0.89", "O -2.09 -2.25 -1.78", "O 0.63 5.55 -1.74", "H -2.41 -5.16 -0.90", "H -3.58 -7.08 -0.86", "O 0.83 -1.66 -1.56", "O 4.41 1.33 -1.74", "H 1.40 -2.09 -0.90", "O -3.65 -0.23 -1.73", "O -2.95 2.43 -1.75", "O -0.12 2.90 -1.81", "H -1.76 5.36 -0.87", "O 0.57 -0.18 -3.86", "O -1.44 1.85 -3.90", "O 3.49 -1.13 -1.84"]}, "run_times": ["the ground state of a slab in VASP, in PBEsol and then r²SCAN and then HSE06, with its answer to a field (198 atoms): 2,725 s on 16 vCPUs (AMD EPYC).", "a core hole of a slab in VASP, in PBEsol and then r²SCAN and then HSE06, 8 runs (198 atoms): 1,066 to 2,035 s each on 16 vCPUs (AMD EPYC, Intel Xeon)."]}